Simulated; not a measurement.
{"formula": "Ba5OSe4", "space_group": "I4", "property": "spin–orbit splittings at the band edges", "method": {"name": "r²SCAN with spin–orbit coupling", "program": "dft", "known_error": "In our tests on 11 semiconductors with no atom heavier than tellurium, r²SCAN's split-off energies were typically 5% under the measured ones (in Carrier and Wei, arXiv:cond-mat/0403409), while its gaps are usually too narrow, and its spin splittings have had only one test against measurement (Sakano et al., arXiv:1205.3005)."}, "notes": ["The bands, and so the gap, were made self-consistent with spin–orbit coupling, with no atom moved.", "Coordinates of k are in the reciprocal axes of the conventional cell.", "The remaining notes are on the crystal's structure and ground state.", "The gap in r²SCAN+rVV10 is typically 20 to 30% too narrow, by our tests."], "values": {"r²SCAN_gap_without_the_coupling_eV": 2.44, "r²SCAN_gap_with_the_coupling_eV": 2.32, "valence_top_at": "Γ", "conduction_bottom_at": "zone-boundary point k = (1, 0, 0)", "valence_split_off_energy_eV": 0.35, "valence_spin_splitting_meV": 0, "valence_spin_splitting_coefficient_α_eV_Å": "under 0.05", "conduction_spin_splitting_meV": 0, "conduction_spin_splitting_coefficient_α_eV_Å": "under 0.05"}, "structure": {"cell": {"a": 10.071, "c": 6.557}, "sites": [["Ba", "2a", 0, 0, 0], ["Ba", "8c", 0.0894, 0.2741, 0.4414], ["O", "2a", 0, 0, 0.3828], ["Se", "8c", 0.093, 0.3008, 0.9374]], "relaxed_in": "r²SCAN+rVV10", "starting_structure": "a calculated one from the Alexandria database"}, "ground_state": {"method": "r²SCAN+rVV10", "program": "dft", "energy_above_hull_meV_per_atom": 85, "magnetic_order": "none"}, "notes_on_the_results": {"notes": ["Without the coupling, the valence edge at Γ has three levels within 92 meV. With it, the second pair of levels there lies 62 meV lower than the first, and the third 389 meV lower. That fits one threefold level which the crystal field has split, with a split-off energy of 349 meV, though the levels' orbitals weren't examined.", "Without the coupling, the conduction edge isn't a threefold level that lies clear of the other bands, so it gets no split-off energy.", "Spins at the valence edge: the band's two branches lie within 1 meV of each other. Near Γ they have no splitting that is linear in k, or one with a coefficient under 0.05 eV Å. The fit gives about 0.005, which is too small to be resolved here.", "Spins at the conduction edge: the band's two branches lie within 1 meV of each other. Near the zone-boundary point k = (1, 0, 0) they have no splitting that is linear in k, or one with a coefficient under 0.05 eV Å."]}, "run_times": {"this_property": ["r²SCAN single point, 2 runs (10 atoms): 12 s (32 k-points) and 20 s (108 k-points) on 4 vCPUs (AMD EPYC).", "r²SCAN single point with band energies, 6 runs (10 atoms, 32 k-points): from 13 s (bands at 6 k-points) to 28 s (bands at 37 k-points) on 4 vCPUs (AMD EPYC), summing to 1.8 min.", "r²SCAN+SOC single point with band energies (10 atoms, 32 k-points, with a search for the band edges over many further k-points): 56 s on 16 vCPUs (AMD EPYC).", "Together these used 24 vCPU-minutes."]}}